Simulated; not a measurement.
{"formula": "KCaP", "space_group": "P4/nmm", "property": "band gap", "method": {"name": "HSE06, without phonons or spin–orbit coupling, but for the values that name the coupling", "program": "dft", "known_error": "In our tests on 150 semiconductors to which it gave 1 to 4 eV, HSE06 missed the measured gap by 0.3 eV on average, and was up to about 1 eV too narrow in ionic ones."}, "values": {"band_gap_eV": 2.47, "gap_type": "indirect", "valence_top_at": "M", "conduction_bottom_at": "Γ", "least_direct_gap_eV": 2.68, "least_direct_gap_at": "Γ", "band_gap_with_spin_orbit_eV": 2.47}, "structure": {"origin_choice": 2, "cell": {"a": 4.986, "c": 7.439}, "sites": [["K", "2c", 0.25, 0.25, 0.378], ["Ca", "2a", 0.75, 0.25, 0], ["P", "2c", 0.25, 0.25, 0.8101]], "relaxed_in": "r²SCAN+rVV10", "starting_structure": "a calculated one, made by putting other elements into a structure from the Materials Project or the Crystallography Open Database and relaxing it with the learned potential PET-OMat"}, "ground_state": {"method": "r²SCAN+rVV10", "program": "dft", "energy_above_hull_meV_per_atom": 0, "band_gap_eV": 2.2, "magnetic_order": "none"}, "notes_on_the_results": {"notes": ["Spin–orbit coupling doesn't change the gap in r²SCAN on this structure, and so is taken not to change HSE06's."]}, "run_times": {"this_property": ["HSE06 single point with band energies (6 atoms, 75 k-points, bands at 5 k-points): 13 s on 16 vCPUs (Intel Xeon).", "r²SCAN single point, 2 runs (6 atoms): 6 s (75 k-points) and 9 s (216 k-points) on 4 vCPUs (Intel Xeon).", "r²SCAN single point with band energies, 2 runs (6 atoms, 75 k-points): 6 s (bands at 16 k-points) and 11 s (bands at 58 k-points) on 4 vCPUs (Intel Xeon).", "r²SCAN+SOC single point with band energies (6 atoms, 75 k-points, with a search for the band edges over many further k-points): 10 s on 16 vCPUs (Intel Xeon).", "Together these used 8.3 vCPU-minutes.", "Of these, the runs added for a study of the band edges with spin–orbit coupling (methods run: r²SCAN, r²SCAN+SOC) used 4.8 vCPU-minutes.", "A calculation may also rest on runs that weren't added for it."]}}